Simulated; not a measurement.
{"formula": "C4H14F4N2Si", "space_group": "P2_1/c", "property": "relaxed structure and formation energy", "method": {"name": "r²SCAN+rVV10", "program": "dft", "known_error": "On molecular and organic crystals with hydrogen in our tests, none with a Hubbard U, it put 14 formation energies 0.1 eV per atom below their measured enthalpies, and made volumes 5% too small, on average. Its competing phases and elements may have used any of our builds. Put on one zero, their energies agreed within 0.13 meV per atom in nine of ten, but about one magnetic run in fifty ended in another state."}, "notes": ["The hull is built from a list of measured and predicted phases of these elements, in the same method. Most of those were relaxed by a learned potential and then loosely by DFT, which in a few left the potential's cell as it was.", "The formation energy leaves out zero-point energy, which matters with so much hydrogen, and in our tests those of compounds rich in N–H bonds lay 0.06 to 0.19 eV per atom below their measured enthalpies.", "The cohesive energy is relative to free atoms, and not to free molecules.", "An organic compound can lie far above the hull and still keep, since its bonds change only over high barriers.", "The groups are judged by their atoms' distances, and leave out bonds to metals.", "A label such as H1 counts that element's sites, in the structure's order.", "The formation energy is relative to N₂ molecules, H₂ molecules, diamond Si, graphite and F₂ molecules.", "Our list of phases has no other structure of this formula, so none was compared.", "In a crystal of molecules, the gap in r²SCAN+rVV10 was typically 35 to 45% narrower than by G₀W₀ in our tests."], "structure": {"cell": {"a": 8.41, "b": 6.684, "c": 7.09, "beta": 100.56}, "sites": [["N", "4e", 0.1313, 0.0386, 0.8097], ["H", "4e", 0.0672, 0.514, 0.1832], ["H", "4e", 0.1418, 0.1889, 0.7873], ["H", "4e", 0.279, 0.7142, 0.3288], ["H", "4e", 0.3111, 0.5256, 0.0341], ["H", "4e", 0.3608, -0.0113, 0.9746], ["H", "4e", 0.3926, 0.1805, 0.6755], ["H", "4e", 0.5009, 0.5467, 0.1893], ["Si", "2a", 0, 0, 0], ["C", "4e", 0.2949, 0.5525, 0.3329], ["C", "4e", 0.38, 0.0178, 0.6739], ["F", "4e", 0.0474, 0.745, 0.5121], ["F", "4e", 0.1595, 0.0491, 0.1762]], "relaxed_in": "r²SCAN+rVV10", "before_relaxation": {"source": "a measured one from the Crystallography Open Database", "space_group": "P2_1/c", "cell": {"a": 8.479, "b": 6.96, "c": 7.221, "beta": 99.66}, "sites": [["N", "4e", 0.1294, 0.0299, 0.808], ["H", "4e", 0.095, 0.537, 0.219], ["H", "4e", 0.122, 0.138, 0.766], ["H", "4e", 0.3073, 0.6635, 0.3748], ["H", "4e", 0.3319, 0.5639, 0.069], ["H", "4e", 0.3538, 0.0527, 0.9533], ["H", "4e", 0.3783, 0.1524, 0.6475], ["H", "4e", 0.4988, 0.527, 0.2139], ["Si", "2a", 0, 0, 0], ["C", "4e", 0.2992, 0.5235, 0.3436], ["C", "4e", 0.3842, 0.0125, 0.6797], ["F", "4e", 0.0485, 0.7336, 0.5177], ["F", "4e", 0.1547, 0.0539, 0.1667]]}}, "values": {"formation_energy_eV_per_atom": -0.921, "energy_above_hull_meV_per_atom": 49, "cohesive_energy_eV_per_atom": 4.18, "band_gap_eV": 7.68, "gap_is_direct": true, "least_direct_gap_eV": 7.68, "density_g_per_cm3": 1.65, "volume_Å3_per_atom": 7.84, "magnetic_order": "none", "covalent_groups_of_non_metals_per_formula_unit": {"C4H14F4N2Si": 1}, "dimensions_of_bonding": 0, "is_polar": false, "nearest_neighbours_Å": {"N–H": 1.02, "H–C": 1.09, "Si–F": 1.68}, "neighbours": {"N": "2 H at 1.02 Å (104° apart), 1 C at 1.49 Å and 1 Si at 1.91 Å (C–N–Si 121°)", "H1": "1 N at 1.02 Å, facing 1 F at 2.01 Å (N–H···F 141°)", "H2": "1 N at 1.02 Å, facing 1 F at 1.94 Å (N–H···F 165°)", "H3, H4, H5, H6 and H7": "1 C at 1.09 Å", "Si": "4 F (2 at 1.68 and 2 at 1.69 Å) and 2 N at 1.91 Å [SiF₄N₂ octahedron]", "C1": "2 H at 1.09 Å (108° apart), 1 N at 1.49 Å and 1 C at 1.52 Å (N–C–C 110°)", "C2": "3 H at 1.09 Å and 1 C at 1.52 Å", "F1 and F2": "1 Si at 1.68 to 1.69 Å"}, "lowest_mixture_of_other_formulas": [{"formula": "Si(NH3)2F4", "space_group": "P2_1/c", "share_of_atoms": 0.52, "formation_energy_eV_per_atom": -1.666, "structure_is_from": "the Materials Project"}, {"formula": "CH4", "space_group": "I-43m", "share_of_atoms": 0.4, "formation_energy_eV_per_atom": -0.258, "structure_is_from": "the Materials Project"}, {"formula": "C", "share_of_atoms": 0.08}], "energy_above_that_mixture_meV_per_atom": 49}, "measured": ["The calculation began from the structure of COD 2214802 (Rutt et al., Acta Crystallographica E, 2007, doi:10.1107/S1600536807032102).", "Measured: volume 8.40 Å³/atom (150 K, diffraction)."], "notes_on_the_results": {"notes": ["DFT reaches this structure both by itself and after a learned potential has taken the relaxation's first steps. No distortion of lower symmetry was looked for, except any that an order of spins or orbitals brings, so the crystal may be unstable against one.", "Its volume ends 7% smaller than in the measured structure from which it began. The calculation leaves out thermal and zero-point expansion.", "The strongest bonds, judged by their lengths, form separate H₁₄SiC₄N₂F₄ groups, and the shortest contact between those is H–F at 1.94 Å. Between atoms other than H it is N–F at 2.87 Å.", "No moments survive from a start with parallel spins.", "The band gap is direct, at Γ."]}, "run_times": {"relaxation_and_ground_state": ["The learned potential PET-MAD, first guess at the structure, which DFT may not use (50 atoms): 26 s on 4 vCPUs (AMD EPYC).", "r²SCAN+rVV10 single point, 2 runs (50 atoms, 24 k-points, spin-polarised): 10 s each on 16 vCPUs (AMD EPYC).", "r²SCAN+rVV10 relaxation, 4 runs (50 atoms): from 11 s (18 k-points, 6 steps) to 22 s (24 k-points, 14 steps) on 16 vCPUs (AMD EPYC), summing to 69 s.", "r²SCAN+rVV10 single point with band energies, 2 runs (50 atoms, 24 k-points): 6 s (bands at 5 k-points) and 13 s (bands at 80 k-points) on 16 vCPUs (AMD EPYC).", "Together these used 31 vCPU-minutes."]}}